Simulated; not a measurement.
{"material": "amorphous Sb₁₉Ge₁₆S₄₃Te₂₂", "nominal_atomic_percent": {"Ge": 16.0, "S": 43.0, "Sb": 19.0, "Te": 22.0}, "how_its_cells_were_made": "A learned potential (a NEP) cooled 6 melts of about 100 atoms (starting temperature 1200 K) at 0.7 K/ps, under 0.3 GPa, and another, PET-MAD, annealed them. VASP, in r²SCAN+rVV10 without spin, then relaxed each glass's atoms and volume at 0 K. The melts were cooled under a load, which was chosen to bring six trial glasses near their measured densities. So fast a quench leaves more disorder than a real glass has, and the composition may really crystallise or unmix.", "cell": "Number 3 of 6. One cell's values scatter about the glass's.", "atoms_in_the_cell": {"Ge": 16, "S": 42, "Sb": 18, "Te": 22}, "structure": {"method": "A learned potential's quench, last relaxed in r²SCAN+rVV10 by our DFT code.", "cubic_cell_side_angstrom": 14.358, "positions_angstrom": {"Ge": [[7.69, 11.05, 11.19], [0.53, 0.72, 8.21], [7.63, 0.44, 12.19], [5.58, 9.45, 6.43], [12.69, 7.28, 5.59], [6.16, 3.54, 11.49], [5.51, 0.89, 6.7], [13.44, 12.34, 9.56], [5.44, 6.11, 5.25], [2.92, 9.47, 12.26], [10.35, 13.22, 10.84], [3.53, 2.11, 9.23], [10.93, 13.52, 4.23], [11.32, 14.32, 7.71], [6.18, 3.94, 8.1], [3.39, 10.62, 4.84]], "S": [[5.91, 12.12, 1.73], [2.8, 7.05, 1.01], [3.92, 10.82, 7.05], [4.78, 2.13, 5.02], [9.4, 13.66, 2.6], [1.17, 0.54, 6.13], [1.1, 13.21, 9.27], [4.71, 7.43, 6.9], [9.61, 13.98, 12.78], [12.8, 1.51, 8.41], [5.43, 9.83, 4.23], [9.86, 11.06, 10.56], [6.63, 6.85, 3.54], [4.76, 8.14, 12.43], [6.59, 5.12, 9.93], [10.41, 0.71, 5.81], [3.14, 10.56, 14.23], [1.34, 2.37, 9.5], [3.89, 0.22, 8.11], [8.12, 2.47, 11.39], [3.1, 10.76, 10.48], [6.57, 0.74, 14.09], [13.06, 7.88, 3.42], [3.65, 5.21, 4.26], [7.0, 1.89, 8.07], [10.45, 7.22, 5.6], [4.6, 1.94, 11.17], [13.44, 9.16, 6.56], [14.27, 5.29, 0.53], [2.07, 8.87, 4.42], [12.51, 13.52, 11.2], [12.0, 12.6, 0.5], [9.59, 0.04, 9.09], [7.01, 4.83, 6.26], [3.94, 4.02, 8.13], [7.56, 3.05, 2.61], [12.99, 14.1, 3.58], [7.48, 10.82, 13.38], [13.78, 10.34, 10.35], [12.28, 12.33, 7.61], [9.26, 5.83, 1.35], [14.04, 9.81, 0.41]], "Sb": [[0.05, 5.14, 3.0], [8.78, 3.55, 0.53], [2.65, 3.33, 5.56], [5.11, 13.96, 3.16], [14.19, 9.9, 4.3], [14.03, 3.2, 13.57], [8.5, 5.11, 3.58], [14.29, 12.26, 0.99], [4.61, 8.63, 0.5], [3.05, 4.72, 0.22], [9.64, 6.61, 7.89], [13.48, 1.69, 5.05], [1.39, 9.82, 8.89], [11.9, 10.21, 13.65], [7.99, 8.45, 14.14], [8.6, 11.38, 3.06], [12.73, 4.69, 9.46], [5.11, 13.04, 13.92]], "Te": [[10.09, 9.4, 1.44], [7.85, 9.97, 7.55], [6.56, 13.23, 5.52], [11.91, 7.4, 9.34], [2.6, 12.69, 3.59], [10.67, 11.07, 4.98], [1.2, 2.44, 3.14], [11.85, 7.22, 13.52], [14.01, 5.19, 6.27], [11.31, 2.32, 1.35], [11.76, 3.69, 11.96], [0.79, 8.04, 12.3], [6.4, 13.22, 10.51], [5.84, 4.83, 13.71], [6.7, 9.02, 9.9], [11.83, 3.94, 3.5], [1.12, 13.62, 13.12], [10.32, 3.91, 8.24], [9.59, 7.53, 11.99], [3.0, 0.44, 0.35], [1.87, 4.32, 12.07], [1.52, 7.13, 9.8]]}}, "density": {"method": "The volume that VASP's r²SCAN+rVV10 gave after the learned potential's quench.", "known_error": "It was about 4% under the measured density in 32 chalcogenide glasses and films.", "g_per_cm3": 4.21}, "thermal_conductivity": {"method": "Calculated by the harmonic theory of Allen and Feldman, in r²SCAN+rVV10 without spin, by our plane-wave PAW DFT code. That relaxed the cell's atoms again at its volume, to 0.003 eV/Å, and found its force constants by perturbation theory, at 300 eV and Γ. They were interpolated to 4×4×4 wavevectors, with the long-ranged forces of the Born charges. A mode's diffusivity sums its couplings to the others by the heat flux, and we gave that sum's delta function a Gaussian's standard deviation of 0.47 meV, which is four spacings of the lower half of the modes. The modes have Bose–Einstein statistics, and the structure is frozen at every temperature. Anharmonicity, the long free paths of sound waves, any electrons' heat and a film's interfaces are left out.", "known_error": "It usually reads low, and it failed its check on changes. For about 35 chalcogenide glasses and films at room temperature, it gave a median of about 0.75 of the measured value, and 0.6 to 1.15 for eight in ten. Most bulk selenides read about 0.7, as did Ge₂Sb₂Te₅, the best-measured film, while one laboratory's films and two Te-rich glasses mostly read high. It followed the changes among bulk Ge–Ga–Se glasses, but among like tellurides it did worse than assuming none. Other temperatures are unchecked, and many such glasses soften or crystallise below 600 K.", "at_300_k_w_per_m_k": 0.144, "along_x_y_and_z_at_300_k_w_per_m_k": [0.165, 0.122, 0.144], "by_temperature_w_per_m_k": {"100 K": 0.124, "150 K": 0.134, "200 K": 0.139, "250 K": 0.142, "300 K": 0.144, "400 K": 0.146, "500 K": 0.147, "600 K": 0.147}}, "dielectric_response": {"method": "Perturbation theory in r²SCAN+rVV10 by our DFT code, on one shifted k-point, with the ions' part from the harmonic modes at Γ. One soft mode can dominate that part in a cell.", "known_error": "These weren't checked against measurements, and defect levels in a quenched cell's gap can inflate them. In 99 chalcogenide cells the electronic constant was a median 6% above that of a method in VASP, and the static one 9%. In this cell, the program warned that the k-points may be too few for this response.", "electronic_dielectric_constant": 8.34, "static_dielectric_constant": 14.3, "mean_born_charges_e": {"Ge": 2.81, "S": -1.77, "Sb": 2.72, "Te": -0.88}}, "run_times": ["r²SCAN+rVV10 relaxation, perturbation theory with a field and Allen–Feldman sums in our DFT code (98 atoms): 704 s on 16 vCPUs (AMD EPYC)."]}